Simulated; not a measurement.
{"formula": "HoRhIn", "space_group": "P-62m", "property": "plasma frequency and Fermi velocity", "method": {"name": "r²SCAN", "program": "Our DFT code and BoltzTraP2 26.3.1", "known_error": "In our tests on 28 metals, its plasma frequencies missed the measured ones by 13% in the median and were mostly too high, most of all in the magnets Fe and FeSn, at 1.7 and 2.6 times the measured."}, "notes": ["BoltzTraP2 interpolated the bands from 1536 irreducible k-points. The sums over the Fermi surface are at 300 K, without spin–orbit coupling. The plasma frequency is Drude's, unscreened. All electrons are taken to have one mean free path λ, which isn't calculated. Correlations that make electrons heavier are left out.", "The remaining notes are on the crystal's structure and ground state.", "A real form can lie above another if it is made at high pressure or temperature. DFT can also misrank two forms, as r²SCAN puts rutile above anatase, and hcp Co above bcc.", "Ho is calculated as trivalent, with its 4f electrons held in the core, so their moment and levels are left out. Its PAW file is pslibrary's, regenerated with an added f projector that was set by agreement with VASP."], "caution": "The crystal's structure or ground state is in some doubt; see the notes after the results.", "values": {"plasma_frequency_eV": 3.4, "rms_fermi_velocity_1e5_m_per_s": 4.04, "resistivity_times_mean_free_path_1e-16_ohm_m2": 18.5, "lowest_plasma_frequency_eV": 2.91, "highest_plasma_frequency_eV": 4.22, "resistivity_times_mean_free_path_along_best_axis_1e-16_ohm_m2": 12.2, "resistivity_times_mean_free_path_along_worst_axis_1e-16_ohm_m2": 25.1}, "structure": {"cell": {"a": 7.457, "c": 3.88}, "sites": [["Ho", "3f", 0.4062, 0, 0], ["Rh", "1a", 0, 0, 0], ["Rh", "2d", "1/3", "2/3", 0.5], ["In", "3g", 0.7428, 0, 0.5]], "relaxed_in": "r²SCAN", "starting_structure": "a measured one from the Crystallography Open Database"}, "ground_state": {"method": "r²SCAN", "program": "our DFT code", "energy_above_hull_meV_per_atom": 7, "magnetic_order_without_4f_moments": "none"}, "notes_on_the_results": {"notes": ["The plasma frequency is 2.91 eV in the ab plane and 4.22 along c, with a root mean square of 3.40. On their own k-mesh, these sums have 0.56 states per eV and atom at the Fermi level.", "The resistivity times λ is 25.1 × 10⁻¹⁶ Ω m² in the ab plane and 12.2 along c, with a harmonic mean of 18.5.", "The remaining notes are on the crystal's structure and ground state.", "The crystal lies 7 meV per atom above another structure of this formula, one built by analogy with a form of LuRhIn, in space group Pnma."]}, "run_times": {"this_property": ["Our DFT code, r²SCAN single point with band energies, 2 runs (9 atoms, 270 k-points): 21 s (bands at 56 k-points) and 65 s (bands at 108 k-points) on 4 vCPUs (AMD EPYC).", "Our DFT code, r²SCAN single point with band energies, 7 runs (9 atoms, 270 k-points): from 15 s (bands at 260 k-points) to 69 s (bands at 1,536 k-points) on 16 vCPUs (AMD EPYC), summing to 3.4 min.", "BoltzTraP2, band interpolation and Boltzmann transport, 5 runs (9 atoms, 6 bands): from 5 s (56 irreducible k-points) to 25 s (1,536 irreducible k-points) on 4 vCPUs (AMD EPYC), summing to 48 s.", "Together these used 63 vCPU-minutes."]}}